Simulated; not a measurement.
{"material": "amorphous Ge₀.₉Dy₀.₁O₁.₉₅ on 4H-SiC", "family": "amorphous insulators on GaN and silicon carbide", "design": {"channel": "4H-SiC", "host": "Ge", "guest": "Dy", "share": 0.1, "nitrogen": 0}, "what": "one cell of amorphous Ge₀.₉Dy₀.₁O₁.₉₅", "formula": "Dy4Ge34O74", "method": "Quenched from the melt with the learned potential PET-MAD, which also gave the vibrations, and relaxed with its cell in r²SCAN (our DFT code). The gap with vibrations is from one snapshot, so its difference from the gap at rest is noisy. A gap is at Γ. It passes over one filled level for every 20 anions, and up to as many empty ones that are spread over fewer than ten atoms. The optical permittivity is from r²SCAN in VASP.", "check_against_measurements": {"summary": "Barriers for holes were compared with 18 photoemission values from three groups, mostly of simple oxides on GaN. A change of insulator within one group's values was 0.63 eV off, against 1.03 eV for predicting no change, but among the metal oxides alone it was hardly better than predicting no change. Barriers for electrons failed the same check (1.6 eV off, no better than no change), and oxynitrides, the interface's own dipole and the other properties are unchecked.", "properties": {"barrier for holes": {"bar": "missed, with an error in a change of 0.63 eV, where 0.5 was allowed and predicting no change gives 1.03", "least_change_taken_as_resolved": "0.65 eV"}}, "failed": {"barrier for electrons": "an error in a change of 1.63 eV, against a bar of 0.50 and 1.60 for predicting no change"}}, "known_limit": "Against 12 measured cases on GaN and SiC, ten of this method's conduction edges were within about 0.8 eV, as often high as low. MgO's was about 3 eV too low, and that of an oxide of Al and Ti 1.5 eV too high. So a change in the barrier for electrons between insulators was no better than predicting none. Where our DFT code holds a lanthanide's 4f shell in the core, it uses pslibrary's PAW files with an added f projector. That projector was set by agreement with VASP, so a repeat in VASP isn't wholly independent.", "caveats": ["The learned potential treated Dy as Y. DFT has Dy with its 4f shell in the core, so the edges leave out any 4f levels.", "By our own rule, a cell is partly crystallised if its cations' strongest Bragg peak is over half a perfect crystal's. Glassy ones have 0.15 to 0.4 of it, and some lie between.", "The hybrid's gaps of these glasses can miss those of real films by about 2 eV either way. Silica's is 9.9 eV against a measured 8.9 (Afanas'ev and Stesmans, 2000), and MgO's barriers on GaN are 2.3 eV for holes and 0.1 for electrons, against a measured 1.2 and 2.8 (Supardan and colleagues, 2019)."], "quench_ps": 14.1, "partly_crystallised": false, "density_g_cm3": 4.068, "optical_permittivity_zz": 2.664, "gap_ev": {"r2scan": 3.626, "hse06": 4.809, "dielectric_dependent_pbe0": 6.864, "dielectric_dependent_pbe0_with_vibrations": 6.455}, "cations": {"Dy": {"anions_around": 6.25, "median_bond_angstrom": 2.337}, "Ge": {"anions_around": 4.088, "median_bond_angstrom": 1.75}}, "largest_force_left_ev_angstrom": 0.041, "structure_from_learned_potential": {"lattice_angstrom": [[12.061, 0.0, 0.0], [0.0, 12.061, 0.0], [0.0, 0.0, 12.061]], "sites_fractional": [["O", 0.0011, 0.9865, 0.5969], ["O", 0.4557, 0.0494, 0.3945], ["O", 0.0179, 0.336, 0.9589], ["Ge", 0.9057, 0.3324, 0.8576], ["O", 0.6471, 0.5035, 0.2825], ["Ge", 0.476, 0.9539, 0.8801], ["Ge", 0.9351, 0.6524, 0.1454], ["O", 0.6361, 0.9523, 0.3378], ["O", 0.8821, 0.6078, 0.6614], ["O", 0.1011, 0.6804, 0.6305], ["O", 0.592, 0.0345, 0.8969], ["O", 0.649, 0.8015, 0.9518], ["O", 0.8717, 0.7105, 0.0282], ["O", 0.7438, 0.0707, 0.6693], ["O", 0.1858, 0.0722, 0.7335], ["Ge", 0.3597, 0.688, 0.4351], ["Ge", 0.0709, 0.4472, 0.0428], ["Ge", 0.2322, 0.6456, 0.9433], ["O", 0.3896, 0.9876, 0.7616], ["Ge", 0.8933, 0.5492, 0.5279], ["O", 0.6478, 0.2654, 0.614], ["Ge", 0.132, 0.7806, 0.7273], ["Ge", 0.7952, 0.5512, 0.7607], ["Ge", 0.4149, 0.282, 0.5713], ["O", 0.0019, 0.6002, 0.4466], ["O", 0.3853, 0.9217, 0.9898], ["O", 0.9884, 0.2777, 0.7481], ["O", 0.8908, 0.4057, 0.5372], ["Ge", 0.3615, 0.9427, 0.131], ["O", 0.8118, 0.2326, 0.8897], ["O", 0.5374, 0.5007, 0.5246], ["O", 0.8758, 0.889, 0.3257], ["Dy", 0.115, 0.1889, 0.8789], ["O", 0.6939, 0.139, 0.442], ["O", 0.0871, 0.4237, 0.6296], ["O", 0.0793, 0.8968, 0.012], ["Ge", 0.0912, 0.7063, 0.4865], ["O", 0.5235, 0.2319, 0.0445], ["Ge", 0.5185, 0.5979, 0.6254], ["O", 0.8693, 0.4712, 0.8559], ["O", 0.4548, 0.8711, 0.2154], ["Dy", 0.7637, 0.0654, 0.8561], ["O", 0.9834, 0.0625, 0.8708], ["O", 0.2282, 0.9099, 0.1809], ["O", 0.0514, 0.8376, 0.4485], ["Ge", 0.7408, 0.8589, 0.2941], ["Ge", 0.9423, 0.9372, 0.4553], ["Ge", 0.7136, 0.9329, 0.618], ["Dy", 0.502, 0.4482, 0.3578], ["O", 0.6632, 0.7405, 0.3341], ["O", 0.5781, 0.9372, 0.5756], ["O", 0.3858, 0.1594, 0.8727], ["Ge", 0.1035, 0.1401, 0.4117], ["O", 0.7299, 0.8754, 0.7522], ["Ge", 0.5594, 0.1509, 0.3914], ["Ge", 0.6433, 0.7655, 0.8042], ["O", 0.201, 0.0546, 0.4865], ["O", 0.5031, 0.8246, 0.8084], ["O", 0.5962, 0.7175, 0.6582], ["O", 0.215, 0.8734, 0.6434], ["O", 0.7264, 0.6492, 0.8371], ["O", 0.1895, 0.1924, 0.0425], ["O", 0.9873, 0.0596, 0.3819], ["O", 0.1584, 0.1933, 0.2882], ["Ge", 0.9888, 0.9238, 0.9047], ["Ge", 0.1424, 0.9994, 0.6076], ["O", 0.2744, 0.4992, 0.7394], ["O", 0.5632, 0.2121, 0.2589], ["O", 0.2345, 0.7189, 0.0658], ["O", 0.4217, 0.8264, 0.4388], ["O", 0.149, 0.3924, 0.1504], ["Ge", 0.2194, 0.3866, 0.6645], ["O", 0.3759, 0.0819, 0.1645], ["Ge", 0.7712, 0.8149, 0.0245], ["O", 0.7347, 0.8727, 0.1491], ["Ge", 0.7529, 0.18, 0.569], ["O", 0.0139, 0.8364, 0.7911], ["O", 0.768, 0.5848, 0.4666], ["Ge", 0.3869, 0.4978, 0.83], ["O", 0.1352, 0.5368, 0.9474], ["O", 0.2203, 0.7361, 0.8305], ["O", 0.2408, 0.2692, 0.7525], ["O", 0.6041, 0.2923, 0.848], ["Ge", 0.4963, 0.9155, 0.3472], ["O", 0.964, 0.5161, 0.1089], ["O", 0.3911, 0.1459, 0.6136], ["Ge", 0.4522, 0.2025, 0.1651], ["O", 0.8456, 0.6469, 0.2547], ["Ge", 0.14, 0.8162, 0.1152], ["O", 0.8128, 0.8978, 0.5225], ["O", 0.3499, 0.2996, 0.2022], ["O", 0.3002, 0.3643, 0.5422], ["O", 0.847, 0.9195, 0.9491], ["O", 0.3982, 0.3855, 0.9194], ["Ge", 0.6094, 0.3559, 0.718], ["Ge", 0.2078, 0.2587, 0.1683], ["Ge", 0.4769, 0.2654, 0.9134], ["Ge", 0.3259, 0.1262, 0.7419], ["O", 0.4125, 0.5968, 0.3435], ["Dy", 0.4351, 0.8562, 0.6346], ["O", 0.4654, 0.3495, 0.6901], ["O", 0.8913, 0.1993, 0.5642], ["O", 0.0442, 0.7385, 0.1902], ["O", 0.7005, 0.4631, 0.694], ["O", 0.4903, 0.2734, 0.4481], ["O", 0.5065, 0.5445, 0.7625], ["Ge", 0.9887, 0.3119, 0.5936], ["O", 0.3928, 0.6718, 0.5818], ["O", 0.218, 0.6914, 0.4189], ["Ge", 0.7281, 0.6096, 0.3304], ["O", 0.0911, 0.2481, 0.5085], ["O", 0.3666, 0.5995, 0.9301]]}, "structure_after_r2scan": {"lattice_angstrom": [[12.021, -0.61, -0.051], [-0.61, 12.421, 0.125], [-0.051, 0.125, 11.794]], "sites_fractional": [["O", 0.0052, 0.9843, 0.6047], ["O", 0.4676, 0.042, 0.4059], ["O", 0.0122, 0.3377, 0.9586], ["Ge", 0.905, 0.335, 0.8495], ["O", 0.6076, 0.4962, 0.2852], ["Ge", 0.4938, 0.9318, 0.8954], ["Ge", 0.9315, 0.6394, 0.1462], ["O", 0.6593, 0.938, 0.3509], ["O", 0.891, 0.6024, 0.6546], ["O", 0.1017, 0.6945, 0.627], ["O", 0.612, 0.0165, 0.9142], ["O", 0.654, 0.7739, 0.9555], ["O", 0.8778, 0.7036, 0.0264], ["O", 0.7536, 0.0614, 0.667], ["O", 0.1968, 0.0686, 0.745], ["Ge", 0.3525, 0.6895, 0.4322], ["Ge", 0.0718, 0.4502, 0.0383], ["Ge", 0.2316, 0.6496, 0.9324], ["O", 0.4101, 0.9763, 0.7744], ["Ge", 0.888, 0.5489, 0.5176], ["O", 0.653, 0.2425, 0.6511], ["Ge", 0.1396, 0.7923, 0.7246], ["Ge", 0.7961, 0.5489, 0.7553], ["Ge", 0.4018, 0.2758, 0.581], ["O", 0.9918, 0.6185, 0.4334], ["O", 0.3904, 0.9147, 0.9994], ["O", 0.9964, 0.3035, 0.7398], ["O", 0.8895, 0.4096, 0.5251], ["Ge", 0.3679, 0.9454, 0.1413], ["O", 0.8136, 0.2226, 0.8693], ["O", 0.522, 0.51, 0.521], ["O", 0.883, 0.8653, 0.3326], ["Dy", 0.1191, 0.2067, 0.8631], ["O", 0.6885, 0.156, 0.4473], ["O", 0.0989, 0.4405, 0.5977], ["O", 0.0904, 0.9045, 0.0216], ["Ge", 0.0889, 0.7212, 0.4801], ["O", 0.5097, 0.2496, 0.0518], ["Ge", 0.5079, 0.5991, 0.6244], ["O", 0.8585, 0.4632, 0.8522], ["O", 0.4744, 0.8956, 0.2194], ["Dy", 0.7822, 0.0509, 0.8565], ["O", 0.9928, 0.0605, 0.8693], ["O", 0.2396, 0.8878, 0.1943], ["O", 0.0615, 0.8531, 0.4552], ["Ge", 0.7443, 0.8433, 0.297], ["Ge", 0.9439, 0.9307, 0.4601], ["Ge", 0.7158, 0.9269, 0.6175], ["Dy", 0.4562, 0.4472, 0.3627], ["O", 0.6613, 0.723, 0.3323], ["O", 0.5797, 0.9316, 0.5748], ["O", 0.3826, 0.1693, 0.8737], ["Ge", 0.0905, 0.1512, 0.4086], ["O", 0.7303, 0.8735, 0.7566], ["Ge", 0.5525, 0.1641, 0.4019], ["Ge", 0.6461, 0.7532, 0.804], ["O", 0.195, 0.0855, 0.4882], ["O", 0.5068, 0.8126, 0.8158], ["O", 0.5921, 0.7205, 0.6566], ["O", 0.2245, 0.8917, 0.6394], ["O", 0.7379, 0.6494, 0.8238], ["O", 0.1931, 0.2124, 0.0305], ["O", 0.974, 0.0586, 0.3891], ["O", 0.1357, 0.1918, 0.2718], ["Ge", 0.0019, 0.9262, 0.9083], ["Ge", 0.148, 0.0088, 0.6078], ["O", 0.2829, 0.5064, 0.7291], ["O", 0.5555, 0.2118, 0.2624], ["O", 0.2156, 0.7138, 0.0576], ["O", 0.4295, 0.8219, 0.4405], ["O", 0.156, 0.4005, 0.1447], ["Ge", 0.2218, 0.3982, 0.6486], ["O", 0.3597, 0.0829, 0.1615], ["Ge", 0.7801, 0.7989, 0.026], ["O", 0.7439, 0.8582, 0.1488], ["Ge", 0.7526, 0.1799, 0.5792], ["O", 0.03, 0.8377, 0.8], ["O", 0.7579, 0.5693, 0.4631], ["Ge", 0.3833, 0.5045, 0.8362], ["O", 0.1333, 0.5349, 0.9297], ["O", 0.2364, 0.7423, 0.8173], ["O", 0.229, 0.2825, 0.7309], ["O", 0.6023, 0.325, 0.8666], ["Ge", 0.5149, 0.92, 0.3605], ["O", 0.9721, 0.5149, 0.1076], ["O", 0.3891, 0.1392, 0.6206], ["Ge", 0.4396, 0.2058, 0.1723], ["O", 0.8244, 0.6099, 0.2381], ["Ge", 0.1392, 0.8098, 0.1171], ["O", 0.8145, 0.885, 0.53], ["O", 0.345, 0.2985, 0.2153], ["O", 0.3103, 0.367, 0.5305], ["O", 0.8586, 0.9071, 0.9495], ["O", 0.3833, 0.3897, 0.9224], ["Ge", 0.6134, 0.3521, 0.7219], ["Ge", 0.2014, 0.2692, 0.162], ["Ge", 0.4682, 0.2846, 0.9176], ["Ge", 0.3445, 0.0954, 0.7553], ["O", 0.3849, 0.5949, 0.3418], ["Dy", 0.4349, 0.8448, 0.6413], ["O", 0.469, 0.3438, 0.6942], ["O", 0.8919, 0.2088, 0.5672], ["O", 0.0386, 0.7332, 0.1982], ["O", 0.695, 0.4665, 0.6797], ["O", 0.4849, 0.273, 0.4583], ["O", 0.5073, 0.5508, 0.7675], ["Ge", 0.9908, 0.3275, 0.5786], ["O", 0.3848, 0.6683, 0.5821], ["O", 0.2149, 0.7126, 0.4127], ["Ge", 0.7085, 0.5938, 0.3271], ["O", 0.0826, 0.2681, 0.485], ["O", 0.3628, 0.6043, 0.9334]]}, "run_times": ["r²SCAN and HSE06 on the channel's crystal in our DFT code (8 atoms): 8 s on 16 vCPUs (Intel Xeon).", "melt, quench and vibrations of the glass with PET-MAD, 6 runs (112 atoms): 1,043 to 1,981 s each on 4 vCPUs (AMD EPYC, Intel Xeon).", "r²SCAN relaxation of the glass in our DFT code, 6 runs (112 atoms): 235 to 755 s each on 16 vCPUs (Intel Xeon).", "levels of the glass in our DFT code, once with HSE06 and twice with dielectric-dependent PBE0, 6 runs (112 atoms): 383 to 974 s each on 16 vCPUs (AMD EPYC, Intel Xeon).", "melt and quench of the insulator on the channel with PET-MAD, 10 runs (286 atoms): 770 to 3,437 s each on 16 vCPUs (AMD EPYC, Intel Xeon).", "r²SCAN relaxation of the stack in our DFT code, 10 runs (382 atoms): 250 to 632 s each on 16 vCPUs (AMD EPYC, Intel Xeon)."]}